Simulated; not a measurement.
{"formula": "CsPb2Br5", "space_group": "I4/mcm", "property": "effective masses", "method": {"name": "r²SCAN+rVV10 without spin–orbit coupling or phonons, as the bare bands' conductivity masses, averaged over each edge's carriers at 300 K", "program": "The DFT code and BoltzTraP2 26.3.1", "known_error": "Without spin–orbit coupling, masses in compounds of Tl, Pb, Bi, Po or At can be far off, and in our tests on two lead chalcogenides were about four times the measured ones or more."}, "notes": ["A carrier's mass is the harmonic mean over directions.", "The distance to the next band is the least at one k-point, among the states within 0.1 eV of the edge.", "Spin–orbit coupling on its heavy atoms can change the masses markedly.", "Coordinates of k are in the reciprocal axes of the conventional cell.", "The remaining notes are on the crystal's structure and ground state.", "Without spin–orbit coupling, the gap in r²SCAN+rVV10 of a halide of Tl or Pb is typically about 10% too narrow.", "With spin–orbit coupling a gap in r²SCAN+rVV10 is usually too narrow, so it needn't be nearer the real one than the gap without."], "values": {"electron_mass_mₑ": 0.53, "electron_masses_by_direction_mₑ": {"in the ab plane": 0.36, "along c": 21}, "electron_density_of_states_mass_mₑ": 1.0, "effective_density_of_conduction_states_at_300_K_per_cm3": 2.7e+19, "conduction_bottom_at": "zone-boundary point k = (0, 0, 1)", "distance_to_the_next_conduction_band_eV": 0.27, "hole_mass_mₑ": 2.2, "hole_masses_by_direction_mₑ": {"in the ab plane": 1.7, "along c": 5.8}, "hole_density_of_states_mass_mₑ": 6.5, "effective_density_of_valence_states_at_300_K_per_cm3": 4.1e+20, "valence_top_at": "near k = (0.53, 0, 0.02)", "distance_to_the_next_valence_band_eV": 0.0}, "structure": {"cell": {"a": 8.452, "c": 14.983}, "sites": [["Cs", "4a", 0, 0, 0.25], ["Pb", "8h", 0.1653, 0.6653, 0], ["Br", "4c", 0, 0, 0], ["Br", "16l", 0.1527, 0.6527, 0.3691]], "relaxed_in": "r²SCAN+rVV10", "starting_structure": "a calculated one from the Materials Project"}, "ground_state": {"method": "r²SCAN+rVV10", "program": "dft", "energy_above_hull_meV_per_atom": 0, "magnetic_order": "none"}, "run_times": {"this_property": ["r²SCAN+rVV10 single point with band energies, 6 runs (16 atoms, 16 k-points): from 14 s (bands at 18 k-points) to 42 s (bands at 320 k-points) on 16 vCPUs, summing to 2.8 min.", "r²SCAN+rVV10 single point with band energies (16 atoms, 16 k-points, bands at 1 k-point): 19 s on 4 vCPUs (Intel Xeon).", "BoltzTraP2, band interpolation and Boltzmann transport (16 atoms, 9 bands, 548 irreducible k-points): 11 s on 4 vCPUs (AMD EPYC).", "Together these used 46 vCPU-minutes."]}}